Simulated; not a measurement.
{"formula": "Na3Cu(AsO4)(CO3)", "space_group": "P2_1/m", "property": "electric field gradients and quadrupole couplings", "method": {"name": "r²SCAN+U (U = 3 eV on Cu)", "program": "dft", "known_error": "In our tests on 74 crystals, none a known magnet or with a U, 83 quadrupole couplings lay typically 10% from the measured ones, but small ones can be far off, and in four salts with nearly degenerate d orbitals Fe's Mössbauer splittings were mostly 1.6 to 3 times too large."}, "notes": ["The gradients are for atoms at rest. Vzz is the tensor's principal value of largest size. A coupling is the size of eQVzz/h, for the isotope's tabulated quadrupole moment Q (Stone, IAEA, INDC(NDS)-0833, 2021). A site's number counts its element's sites in the structure's order.", "The gradients are those of the magnetic state, whose order, uneven filling of the orbitals or slight distortion can give a site a gradient or an asymmetry that the structure's symmetry forbids. Where it makes a site's atoms differ, the largest is given. An NQR line leaves out the hyperfine field of that order, which would split it.", "The remaining notes are on the crystal's structure and ground state.", "In our tests on ten oxides and oxychlorides of divalent Cu, the gap in r²SCAN with a U missed measured ones by 0.4 eV on average, and was from 1.0 too narrow to 0.4 too wide.", "r²SCAN+U can choose the wrong magnetic order, or give one to a crystal that really has none."], "caution": "Some of these results are doubtful; see the notes after them.", "values": {"sites": {"Na1": {"Vzz_1e21_V_per_m2": 1.77, "asymmetry": 0.91, "isotope": "23Na", "quadrupole_coupling_size_MHz": 4.44, "highest_NQR_line_MHz": 2.51}, "Na2": {"Vzz_1e21_V_per_m2": -1.48, "asymmetry": 0.48, "isotope": "23Na", "quadrupole_coupling_size_MHz": 3.71, "highest_NQR_line_MHz": 1.93}, "Cu": {"Vzz_1e21_V_per_m2": -18.8, "asymmetry": 0.45, "Vzz_axis": "at 88° to its shortest bond (to O)", "isotope": "63Cu", "quadrupole_coupling_size_MHz": 100.0, "highest_NQR_line_MHz": 51.6}, "C": {"Vzz_1e21_V_per_m2": 3.02, "asymmetry": 0.2}, "As": {"Vzz_1e21_V_per_m2": -3.67, "asymmetry": 0.1, "isotope": "75As", "quadrupole_coupling_size_MHz": 27.6, "highest_NQR_line_MHz": 13.8}, "O1": {"Vzz_1e21_V_per_m2": 13.3, "asymmetry": 0.09, "isotope": "17O", "quadrupole_coupling_size_MHz": 8.25, "highest_NQR_line_MHz": 2.47}, "O2": {"Vzz_1e21_V_per_m2": -12.2, "asymmetry": 0.92, "isotope": "17O", "quadrupole_coupling_size_MHz": 7.56, "highest_NQR_line_MHz": 2.03}, "O3": {"Vzz_1e21_V_per_m2": 11.3, "asymmetry": 0.62, "isotope": "17O", "quadrupole_coupling_size_MHz": 7.02, "highest_NQR_line_MHz": 1.98}, "O4": {"Vzz_1e21_V_per_m2": 12.2, "asymmetry": 0.88, "isotope": "17O", "quadrupole_coupling_size_MHz": 7.58, "highest_NQR_line_MHz": 2.05}, "O5": {"Vzz_1e21_V_per_m2": 11.6, "asymmetry": 0.28, "isotope": "17O", "quadrupole_coupling_size_MHz": 7.2, "highest_NQR_line_MHz": 2.13}, "O6": {"Vzz_1e21_V_per_m2": 12.3, "asymmetry": 0.27, "isotope": "17O", "quadrupole_coupling_size_MHz": 7.59, "highest_NQR_line_MHz": 2.24}}}, "structure": {"cell": {"a": 5.176, "b": 6.604, "c": 9.151, "beta": 91.47}, "sites": [["Na", "2e", 0.2166, 0.25, 0.0879], ["Na", "4f", 0.2457, 0.4982, 0.7462], ["Cu", "2e", 0.7767, 0.25, 0.6504], ["C", "2e", 0.7131, 0.25, 0.9445], ["As", "2e", 0.3211, 0.25, 0.4219], ["O", "2e", 0.183, 0.25, 0.5839], ["O", "2e", 0.4834, 0.25, 0.8916], ["O", "2e", 0.6496, 0.25, 0.447], ["O", "2e", 0.7591, 0.25, 0.0834], ["O", "2e", 0.9101, 0.25, 0.8585], ["O", "4f", 0.2444, 0.0503, 0.3119]], "relaxed_in": "r²SCAN+U (U = 3 eV on Cu)", "starting_structure": "a calculated one from the Materials Project"}, "ground_state": {"method": "r²SCAN+U", "program": "dft", "energy_above_hull_meV_per_atom": 0, "magnetic_order": "antiferromagnetic"}, "notes_on_the_results": {"notes": ["By Löwdin's projections, Cu's d orbitals hold 9.25 electrons, and dxy + dx²−y² − (dxz + dyz)/2 − dz² is −0.67, with z along the axis of Vzz. These counts move charge from anions to cations, so they compare only between sites with like neighbours, and to about 0.03 electron. A positive imbalance makes Vzz more positive, but uneven p orbitals, which aren't counted, often outweigh it.", "Where the asymmetry is near 1, Vzz's sign and axis say little.", "The remaining notes are on the crystal's structure and ground state.", "The electrons with a U may settle in several states, and this is the lowest that a search found in this cell."]}, "run_times": {"this_property": ["r²SCAN+U single point with electric field gradients (52 atoms, 60 k-points, spin-polarised): 95 s on 16 vCPUs (Intel Xeon).", "r²SCAN+U single point (52 atoms, 60 k-points, spin-polarised): 2.0 min on 16 vCPUs (Intel Xeon).", "Together these used 57 vCPU-minutes."]}}